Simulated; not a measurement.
{"formula": "VRu", "space_group": "Pm-3m", "property": "surface energy and work function", "of": {"face": "(1 1 1)", "terminations": ["Ru, with V at 0.86 Å beneath it as cut", "V, with Ru at 0.86 Å beneath it as cut"]}, "method": {"name": "r²SCAN on a slab", "program": "dft", "known_error": "In our r²SCAN tests on four faces of Fe and Ni, work functions were 0.25 to 1.0 eV too low, and Fe's mean surface energy matched measurement; other magnets' are untested."}, "notes": ["The surface stress is rough: in our test on one face of a metal, it went from 0.8 to 1.9 N/m with the mesh and the thickness.", "The moments are sizes, for each element's outermost atoms, however deep those lie. Each is within a sphere whose radius is about 0.4 of its atom's shortest bond, so a change in that bond at the face changes the value by that alone.", "The cut breaks 38.6 V–Ru (2.60 Å), 19.3 Ru–Ru (3.00 Å) and 19.3 V–V (3.00 Å) bonds per nm², for the two new faces together.", "The slab's two sides differ, so its energy and stress are their means, and any pair of numbers is in the order of the terminations.", "The slab is bare and stoichiometric. A learned potential (PET-OMat) chose its cut and starting positions, from which r²SCAN relaxed it, with its middle held. A reconstruction may have been missed, and no other thickness was tried.", "The remaining notes are on the crystal's structure and ground state.", "A real form can lie above another if it is made at high pressure or temperature. DFT can also misrank two forms, as r²SCAN puts rutile above anatase, and hcp Co above bcc.", "r²SCAN can give a metal moments that are too large, or that the real one lacks, and can choose the wrong order."], "caution": "Some of these results are doubtful; see the notes after them.", "values": {"mean_surface_energy_J_per_m2": 2.79, "work_function_eV": [4.61, 3.93], "mean_tensile_surface_stress_averaged_over_directions_N_per_m": 2.0, "outer_atoms_move_out_from_slab_middle_A": [{"Ru": -0.24}, {"V": -0.18}], "moment_within_spheres_of_topmost_atoms_μB": [{"V": 1.46}, {"V": 1.62}], "their_moment_within_spheres_in_the_crystal_μB": [{"V": 0.93}, {"V": 0.93}]}, "structure": {"cell": {"a": 2.997}, "sites": [["V", "1a", 0, 0, 0], ["Ru", "1b", 0.5, 0.5, 0.5]], "relaxed_in": "r²SCAN", "starting_structure": "a calculated one from the Materials Project", "slab": {"atoms": 14, "thickness_A": 12.1, "surface_cell": {"a": 4.24, "b": 4.24, "gamma": 60.0}}}, "ground_state": {"method": "r²SCAN", "program": "dft", "energy_above_hull_meV_per_atom": 16, "magnetic_order": "ferromagnetic"}, "notes_on_the_results": {"notes": ["The slab was started in the crystal's magnetic order, and no other was tried, but the spins of some V atoms near a face turned over.", "Another cut of this face, which the learned potential puts about as low or lower, wasn't calculated to the end or failed a check.", "The remaining notes are on the crystal's structure and ground state.", "Another structure of this formula, one from OQMD in space group Pmma, lies 6 meV per atom below the crystal."]}, "run_times": {"this_property": ["The learned potential PET-OMat, screening and relaxations of candidate slabs, 3 runs (at most 96 atoms): from 24 s (1 face) to 34 s (7 faces) on 16 vCPUs (AMD EPYC), summing to 82 s.", "r²SCAN relaxation in a fixed cell, 5 runs (spin-polarised, cell with vacuum): from 64 s (14 atoms, 81 k-points, 5 steps) to 13 min (28 atoms, 45 k-points, 7 steps) on 16 vCPUs, summing to 24 min.", "r²SCAN single point, 5 runs (spin-polarised, cell with vacuum): from 53 s (14 atoms, 169 k-points) to 8.2 min (28 atoms, 104 k-points) on 16 vCPUs (AMD EPYC), summing to 13 min.", "r²SCAN single point, 5 runs (spin-polarised): from 15 s (2 atoms, 7,942 k-points) to 2.2 min (4 atoms, 3,952 k-points) on 4 vCPUs (AMD EPYC), summing to 4.2 min.", "Together these used 11 vCPU-hours.", "These runs were for 5 cuts of its faces together."]}}